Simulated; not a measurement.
{"formula": "Bi2ZnF12", "space_group": "P-1", "property": "lattice thermal conductivity", "of": {"temperature_K": 600}, "method": {"name": "the phonons' Boltzmann equation with three-phonon, four-phonon and isotope scattering, and wave-like tunnelling between branches, on forces from r²SCAN+rVV10", "program": "The DFT code, phono3py 4.13 and FourPhonon 1.3, with our own scripts for the force constants", "known_error": "In our tests near 300 K, some in PBEsol, crystals that were too anharmonic for this method or had imaginary modes came out at 0.3 to 4 times the measured value."}, "notes": ["The crystal is taken as perfectly ordered, and any mixing of its elements on one kind of site, as in a solid solution, would usually lower the conductivity, and greatly if their masses differ widely.", "Wavevectors q are in the reciprocal axes of the conventional cell.", "The vibrations are calculated without spin–orbit coupling, which can shift them with such heavy atoms.", "The remaining notes are on the crystal's structure and ground state.", "The gap of a halide in r²SCAN+rVV10 is typically 25 to 35% too narrow, by our tests."], "caution": "Some of these results are doubtful; see the notes after them.", "values": {"conductivity_W_per_m_K": null}, "structure": {"cell": {"a": 4.99, "b": 5.457, "c": 8.587, "alpha": 74.2, "beta": 89.67, "gamma": 63.41}, "sites": [["Bi", "2i", 0.2636, 0.518, 0.7262], ["Zn", "1a", 0, 0, 0], ["F", "2i", 0.0074, 0.2577, 0.127], ["F", "2i", 0.0521, 0.2469, 0.4632], ["F", "2i", 0.0594, 0.2593, 0.8004], ["F", "2i", 0.4497, 0.7513, 0.0583], ["F", "2i", 0.4444, 0.7496, 0.38], ["F", "2i", 0.4662, 0.7589, 0.7134]], "relaxed_in": "r²SCAN+rVV10", "starting_structure": "a guess, made by putting other elements into another crystal's structure, and relaxing or resizing it with learned potentials"}, "ground_state": {"method": "r²SCAN+rVV10", "program": "dft", "energy_above_hull_meV_per_atom": 0, "magnetic_order": "none"}, "notes_on_the_results": {"notes": ["The conductivity isn't settled, since at 600 K the calculated widths of its phonons are on average 10.8% of their frequencies, and we trust this perturbation theory only up to 8%. Without four-phonon scattering, whose calculated rates are unsure once they are so high, the mean width would be 6.5%. The fitted force constants give no imaginary phonon.", "Much of the heat would pass by tunnelling between modes, which this method overestimates in a crystal of weakly bound layers, chains or molecules. The solution itself came to 0.87 W/(m K), as a mean over directions. That and the figures below may be far off, and count as no values. In our tests, crystals that were too anharmonic mostly came out at 0.4 to 0.9 times their measured conductivities, but CuI at 4 times. The force constants were fitted to the forces in 142 randomly displaced supercells, with Born charges found by perturbation theory with r²SCAN.", "By direction, the solution came to 0.88 W/(m K) along a, 0.94 along b and 0.78 along c, and its principal values are 0.75, 0.89 and 0.97. The lowest lies 7° from the normal to a and b. The lowest isn't settled, since much of it is tunnelling between modes, which this method overestimates across weakly bound layers or chains.", "The heat capacity is 2.97 MJ/(m³ K). In displacements as large as classical thermal motion's, the cubic forces are 27% of the harmonic ones. The strongest bonds set that figure, which says little of a loosely held atom. Over all the modes, most of which carry little heat, the phonons' widths are on average 10.8% of their frequencies, and would be 6.5% without four-phonon scattering. Four-phonon collisions make 25% of the scattering of those that carry the heat.", "Half of the heat is carried by phonons below 35 cm⁻¹, and nine tenths below 170, in a spectrum that reaches 613 and whose widest gap runs from 328 to 433. Half is carried by free paths of over 4.6 nm, in modes that hold 0.90% of the heat capacity. Half is carried by phonons that are faster than 1.6 km/s, and half by those that live longer than 2.5 ps. These medians follow whichever modes still carry the heat, so more scattering can raise them.", "By frequency, in steps of 50 cm⁻¹ from zero, the shares of the heat are 69, 14, 5, 5, 2 and 1%, with 4% above 300. By branch, counted from the lowest at each wavevector, the first 6 carry 26, 28, 21, 3, 2 and 2%, and the other 39 together 18%.", "These are the 8 modes with the largest shares of the heat on this mesh of 495 wavevectors, each with its number of equivalent wavevectors, its frequency, speed and lifetime, and their joint share: branch 3 at q = (0, 1/9, 0), ×2, 26 cm⁻¹, 3.1 km/s, 7.1 ps, 2.2%; branch 3 at q = (1/11, 1/9, 0), ×2, 25 cm⁻¹, 3.1 km/s, 6.5 ps, 2.0%; branch 3 at q = (1/11, 0, 0), ×2, 19 cm⁻¹, 2.9 km/s, 7.9 ps, 2.0%; branch 1 at q = (1/11, 0, 0), ×2, 13 cm⁻¹, 2.1 km/s, 15 ps, 1.9%; branch 2 at q = (1/11, 0, 0), ×2, 14 cm⁻¹, 2.1 km/s, 14 ps, 1.9%; branch 2 at q = (1/11, 1/9, 0), ×2, 12 cm⁻¹, 1.8 km/s, 16 ps, 1.7%; branch 2 at q = (0, 1/9, 0), ×2, 15 cm⁻¹, 1.9 km/s, 13 ps, 1.5%; branch 1 at q = (1/11, 1/9, 0), ×2, 12 cm⁻¹, 1.7 km/s, 14 ps, 1.3%. The modes nearest Γ also stand for the longer waves that the mesh misses, so their shares, and those of the lowest frequencies, depend on the mesh. The four-phonon rates are sampled at random, so the lifetime and share of a mode that is scattered mostly that way can be far off.", "It would be 22% higher without four-phonon scattering, the same with one isotope of each element, and the same by relaxation times, which treat every collision as resisting the flow. Tunnelling between modes gives 49% of it, or 0.42 W/(m K), which is left out of the shares of the heat above. Our own correction for the longest sound waves, which phono3py's mesh samples poorly, gives 7% of the conductivity. In grains of 100 nm, whose walls scatter every phonon, it is 0.83 W/(m K), or 95% as much. That includes 0.42 W/(m K) of tunnelling, which was calculated again with the walls' scattering added to the modes' widths. Of the heat in those grains, tunnelling aside, half is carried below 38 cm⁻¹ and nine tenths below 181, and the lowest three branches carry 73%. Tunnelling isn't calculated again for the mean values without four-phonon scattering and with one isotope of each element, but is held at 0.42 W/(m K).", "By the fitted force constants, the lowest optical mode at Γ is 65 cm⁻¹, with 71% of its kinetic energy on Bi and 29% on F; and the lowest mode of the waves that double the cell, at q = (0, 0, 1/2), is 25 cm⁻¹, moving the atoms mostly along b, with 61% of its kinetic energy on Bi, 29% on F and 11% on Zn. Under 40 cm⁻¹ the fit can be off by tens of cm⁻¹, and can hide a weak instability. A mode can be low because its atoms are heavy, so these shares needn't show which atom is held most loosely.", "At 600 K its phonons are strongly damped. Heat then also shifts their frequencies, which is left out, and can change the value by a third or more.", "A separate calculation of its harmonic spectrum, by frozen waves, found no imaginary mode at its own wavevectors."]}, "run_times": {"this_property": ["Drawing of randomly displaced supercells: 3 s on 4 vCPUs (AMD EPYC).", "r²SCAN+rVV10 single point, 132 runs: from 6 s (60 atoms, 2×2×2 k-mesh) to 18 s (75 atoms, 6 k-points) on 16 vCPUs (AMD EPYC), summing to 23 min.", "r²SCAN+rVV10 single point, 14 runs (45 atoms, 6 k-points): 19 to 21 s each on 4 vCPUs (AMD EPYC), summing to 4.7 min.", "r²SCAN DFPT permittivity and Born charges with their ground state (15 atoms, 80 k-points, further k-points of its own for the field's response): 25 s on 16 vCPUs (AMD EPYC).", "phono3py and FourPhonon, phonon Boltzmann transport with three-phonon scattering and randomly sampled four-phonon processes, after a fit of force constants to given forces (15 atoms, 495 three-phonon q-points): 8.5 min on 16 vCPUs (Intel Xeon).", "Together these used 8.9 vCPU-hours."]}}